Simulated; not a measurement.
{"formula": "PtAgAu3", "space_group": "C2/c", "property": "plasma frequency and Fermi velocity", "method": {"name": "r²SCAN", "program": "The DFT code and BoltzTraP2 26.3.1", "known_error": "In our tests on 28 metals, its plasma frequencies missed the measured ones by 13% in the median and were mostly too high, most of all in the magnets Fe and FeSn, at 1.7 and 2.6 times the measured."}, "notes": ["BoltzTraP2 interpolated the bands from 7251 irreducible k-points. The sums over the Fermi surface are at 300 K, without spin–orbit coupling. The plasma frequency is Drude's, unscreened. All electrons are taken to have one mean free path λ, which isn't calculated. Correlations that make electrons heavier are left out."], "values": {"plasma_frequency_eV": 6.32, "rms_fermi_velocity_1e5_m_per_s": 9.61, "resistivity_times_mean_free_path_1e-16_ohm_m2": 12.2, "lowest_plasma_frequency_eV": 5.66, "highest_plasma_frequency_eV": 6.87, "resistivity_times_mean_free_path_along_best_axis_1e-16_ohm_m2": 10.3, "resistivity_times_mean_free_path_along_worst_axis_1e-16_ohm_m2": 15.0}, "structure": {"cell": {"a": 4.932, "b": 14.536, "c": 4.933, "beta": 106.46}, "sites": [["Pt", "4e", 0, 0.1483, 0.25], ["Ag", "4e", 0, 0.3478, 0.25], ["Au", "4e", 0, 0.5526, 0.25], ["Au", "4e", 0, 0.7513, 0.25], ["Au", "4e", 0, 0.9502, 0.25]], "relaxed_in": "r²SCAN", "starting_structure": "a calculated one from the Alexandria database"}, "ground_state": {"method": "r²SCAN", "program": "dft", "energy_above_hull_meV_per_atom": 26, "magnetic_order": "none"}, "notes_on_the_results": {"notes": ["The plasma frequency is 6.87 eV at 11° from [10−1], 6.36 along b and 5.66 at 11° from [101], with a root mean square of 6.32. On their own k-mesh, these sums have 0.28 states per eV and atom at the Fermi level.", "The resistivity times λ is 10.3 × 10⁻¹⁶ Ω m² at 11° from [10−1], 12.1 along b and 15.0 at 11° from [101], with a harmonic mean of 12.2."]}, "run_times": {"this_property": ["r²SCAN single point with band energies, 20 runs (10 atoms, 280 k-points): from 10 s (bands at 138 k-points) to 52 s (bands at 906 k-points) on 16 vCPUs, summing to 10 min.", "BoltzTraP2, band interpolation and Boltzmann transport, 4 runs (10 atoms, 6 bands): from 14 s (424 irreducible k-points) to 61 s (2,975 irreducible k-points) on 4 vCPUs (AMD EPYC), summing to 1.7 min.", "BoltzTraP2, band interpolation and Boltzmann transport (10 atoms, 6 bands, 7,251 irreducible k-points): 2.6 min on 32 vCPUs (AMD EPYC).", "Together these used 4.2 vCPU-hours."]}}